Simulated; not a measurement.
{"formula": "MgInAlTe4", "space_group": "I-4", "property": "band gap under pressure", "method": {"name": "r²SCAN+rVV10, from cells of slightly less and more volume with the shape and atoms relaxed, at 0 K", "program": "dft", "known_error": "In our tests of r²SCAN on nine mostly stiff crystals without moments, the gap's dE/d ln V was on average 1.0 eV from the measured one and its dE/dP 7 meV per GPa, though a soft crystal's error per GPa can be many times that."}, "notes": ["The slopes leave out spin–orbit coupling, which can change them.", "The remaining notes are on the crystal's structure and ground state.", "The gap in r²SCAN+rVV10 is typically 20 to 30% too narrow, by our tests.", "With spin–orbit coupling a gap in r²SCAN+rVV10 is usually too narrow, so it needn't be nearer the real one than the gap without."], "caution": "Some of these results are doubtful; see the notes after them.", "values": {"gap_slope_with_pressure_meV_per_GPa": -75.7, "gap_slope_with_log_volume_eV": 2.27, "least_direct_gap_slope_with_log_volume_eV": null, "hydrostatic_bulk_modulus_GPa": 29.9}, "structure": {"cell": {"a": 6.198, "c": 12.212}, "sites": [["Mg", "2a", 0, 0, 0], ["In", "2c", 0, 0.5, 0.25], ["Al", "2b", 0, 0, 0.5], ["Te", "8g", 0.2144, 0.2608, 0.6303]], "relaxed_in": "r²SCAN+rVV10", "starting_structure": "a calculated one, made by putting other elements into a structure from the Materials Project or the Crystallography Open Database and relaxing it with the learned potential PET-OMat"}, "ground_state": {"method": "r²SCAN+rVV10", "program": "dft", "energy_above_hull_meV_per_atom": 0, "band_gap_eV": 1.75, "band_gap_with_spin_orbit_eV": 1.51, "magnetic_order": "none"}, "notes_on_the_results": {"notes": ["With 2% less and more volume (steps of 0.02 in ln V), and the shape and atoms relaxed, the pressure changes by +0.63 and −0.57 GPa, which is a bulk modulus of 29.9 GPa. Each 1% of volume changes a by 0.35% and c by 0.31%.", "The r²SCAN+rVV10 gap changes by −46 meV when squeezed and by +45 meV when stretched, so dE/d ln V is 2.27 eV and dE/dP is −75.7 meV per GPa.", "The least direct gap changes by −39 meV when squeezed and by +27 meV when stretched. Those make no single slope. The squeezed side alone gives a dE/d ln V of 1.93 eV and the stretched side 1.37, and neither counts as a result."]}, "run_times": {"this_property": ["r²SCAN+rVV10 relaxation in a fixed cell, 7 runs (7 atoms, 200 k-points): from 9 s (1 step) to 17 s (4 steps) on 16 vCPUs (AMD EPYC), summing to 87 s.", "r²SCAN+rVV10 single point with band energies, 3 runs (7 atoms, 36 k-points, bands at 37 k-points): 13 to 18 s each on 4 vCPUs (AMD EPYC), summing to 46 s.", "Together these used 26 vCPU-minutes."]}}